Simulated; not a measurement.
{"material": "amorphous SiO₂/largely crystalline HfO₂ with an oxide layer of 50% Sc and 50% Zr", "family": "dipole layers between amorphous silica and largely crystalline hafnia", "design": {"dopant": "Sc", "codopant": "Zr", "share": 50}, "added_cations_1e14_per_cm2": {"Sc": 3.63, "Zr": 3.63}, "method": "Learned potentials made this structure. NEP89 quenched the two films, and PET-MAD relaxed them, and then, with every mass set to 25 u, melted the middle of the stack at 5000 K, held it at 3200 K for 4.5 ps, cooled it to 1400 K in 9 ps and then to 100 K, and relaxed it. r²SCAN at 500 eV (PAW, Γ point, dipole correction) then relaxed it for up to 12 steps, towards 0.12 eV/Å. Atoms tagged 0 stayed where the potentials put them, and those tagged 2 moved as one body. The undoped stacks' and crystalline oxides' values were calculated beforehand in the DFT code, with the same PAW files. A threshold shift is the vacuum step of a blank, which is the same stack with a layer of HfO₂, less this stack's.", "check_against_measurements": "This method missed its check: for six elements, differences between mean shifts were 0.32 V off, where 0.25 was allowed and predicting no change gives 0.44. That supports a large change's direction, and not its size. The other quantities are unchecked. Measured with Sc alone, in other stacks: −0.05 V for a whole film of its oxide, with fixed charge taken out (Adachi et al., ECS Transactions 11(4), 157, 2007). No measured shift was compared for Zr.", "limits": "There is no silicon channel, gate metal or fixed charge, and the layer was put at the interface by hand. The potentials have no explicit long-range electrostatics. PET-MAD's energies favour large dipoles more than r²SCAN's do, so it probably exaggerates differences between layers. The slab's free faces can set its gap. The melt's height is fixed by an assumed volume for each oxide, which the added thickness mostly repeats.", "note": "This is one small glass. Its step scatters from glass to glass by 0.6 to 1.2 V, depending on the layer, so only the mean of many is a prediction. A state's shares are as the DFT code divides it among the atoms, and another division would give other shares.", "zero_of_the_shifts": "The blank only adds HfO₂ to HfO₂, which should shift nothing, yet its vacuum step lies 0.26 ± 0.05 V from that of the stack with no layer, for an unknown cause. So the zero of these shifts is unsure by about that much, and those from the blank were mostly more negative than the measured ones. This layer's mean shift is negative from the blank and positive from the stack with no layer, so the calculation doesn't show which way it moves a threshold.", "threshold_shift_of_all_cells_V": {"mean": -0.01, "standard_error": 0.059, "cells": 127, "mean_from_the_stack_with_no_layer": 0.251}, "r2SCAN": {"vacuum_step_hafnia_less_silica_eV": -3.103, "slab_gap_eV": 3.044, "highest_filled_state_shares": {"Si": 0.03, "O": 0.95, "Hf": 0.0, "Sc": 0.02, "Zr": 0.0}, "lowest_empty_state_shares": {"Si": 0.0, "O": 0.35, "Hf": 0.16, "Sc": 0.15, "Zr": 0.35}, "threshold_shift_V": 1.011, "largest_force_left_eV_per_angstrom": 0.094, "dopants": {"Sc": {"effective_coordination_number": 4.34, "oxygen_bond_angstrom": 2.021, "share_of_its_oxygens_on_Si": 0.5, "share_of_its_oxygens_on_Hf": 0.5}, "Zr": {"effective_coordination_number": 4.96, "oxygen_bond_angstrom": 2.072, "share_of_its_oxygens_on_Si": 0.17, "share_of_its_oxygens_on_Hf": 0.72}}, "Si_O_Si_bridges": 41, "oxygens_on_one_Si": 14, "O_O_bonds": 0}, "structure_from_the_learned_potentials": {"cell_angstrom": [10.5, 10.5, 29.0], "elements": "Si O Si Si Si O O O O Si O O Si O O O O O Si O O Si O O Si Si O Si O Si O O O O Si O O Si O Si O O O Si Si O Si Si Si O Si O O O Si O O O O O O O O Si O O O O O Si O O O Hf Hf Hf Hf Hf Hf O Hf O Hf O O O O O Hf Hf O O O O Hf O O O Hf O O O O O Hf O O O O Hf Hf Hf Hf O O O O O O O O Hf O Hf O O O Hf O O O O Hf O O O O Hf O Hf O O Hf O Sc O O O Sc Zr O O O Zr Zr O O O O Zr O Sc Sc O O O", "tags": "1111011000111011111000110010011000100100011110010011110001100100001101111212212111112121222112222111121212112122121122111121122111221122222212221111111111111111111111", "positions_angstrom": [[8.642, 8.656, 11.951], [7.893, 10.052, 12.26], [10.469, 9.004, 16.233], [2.673, 7.896, 9.302], [8.864, 7.868, 6.349], [10.159, 2.347, 11.8], [1.957, 7.755, 10.748], [5.533, 2.681, 6.687], [7.373, 4.471, 6.047], [2.384, 2.802, 8.902], [9.58, 10.158, 15.577], [8.91, 4.012, 10.34], [4.83, 4.88, 12.003], [10.433, 10.126, 8.578], [5.336, 0.157, 10.58], [8.792, 1.337, 9.742], [8.253, 8.258, 10.445], [3.334, 1.862, 9.76], [7.402, 7.68, 9.217], [9.747, 3.645, 5.398], [7.304, 3.575, 8.491], [9.928, 2.061, 5.778], [8.143, 7.571, 13.048], [10.256, 8.852, 11.97], [4.35, 5.27, 8.807], [6.373, 3.944, 7.197], [3.497, 9.272, 9.257], [0.784, 9.171, 7.566], [3.167, 4.187, 8.688], [1.788, 5.492, 12.843], [1.014, 4.695, 11.683], [6.188, 0.344, 5.668], [8.029, 0.079, 7.513], [1.421, 7.861, 8.251], [1.043, 3.084, 11.402], [2.064, 2.247, 7.439], [4.922, 0.519, 8.021], [9.246, 1.22, 15.147], [10.311, 8.581, 6.428], [8.949, 4.845, 6.18], [3.718, 6.763, 8.886], [1.194, 6.977, 13.071], [10.0, 7.56, 15.705], [8.355, 4.708, 9.001], [7.251, 0.913, 12.793], [1.906, 10.106, 6.882], [2.13, 1.106, 6.306], [8.844, 2.477, 10.881], [5.07, 1.144, 6.52], [5.334, 5.141, 7.538], [5.015, 9.889, 9.226], [3.382, 5.5, 12.582], [7.596, 2.179, 11.852], [7.496, 6.038, 9.402], [7.746, 10.481, 5.908], [3.649, 1.097, 5.722], [9.071, 6.394, 5.674], [4.962, 5.11, 10.36], [4.865, 3.296, 12.253], [9.815, 1.931, 7.407], [0.899, 1.515, 5.307], [5.651, 0.989, 13.045], [9.45, 4.824, 7.736], [9.256, 0.728, 8.346], [8.181, 7.773, 7.834], [7.981, 8.925, 5.468], [8.862, 2.088, 16.44], [0.016, 1.836, 14.448], [8.751, 1.072, 5.19], [1.272, 8.301, 12.107], [6.036, 8.561, 9.053], [1.05, 2.977, 9.783], [4.379, 8.641, 17.314], [7.122, 9.075, 23.38], [5.336, 2.124, 18.451], [8.872, 6.491, 22.281], [5.37, 1.239, 22.279], [3.644, 4.874, 19.714], [5.37, 6.488, 22.282], [7.011, 3.221, 18.247], [7.11, 4.681, 19.692], [0.194, 1.162, 18.222], [3.38, 4.823, 16.322], [7.088, 8.458, 18.116], [1.869, 10.37, 23.75], [9.132, 3.658, 19.533], [0.125, 5.082, 21.802], [1.872, 6.131, 20.176], [0.121, 9.078, 23.381], [1.87, 6.489, 22.286], [0.117, 10.332, 21.797], [1.841, 0.898, 20.179], [6.604, 7.944, 15.683], [3.619, 10.327, 21.795], [0.121, 3.825, 23.383], [7.122, 2.352, 21.991], [1.868, 2.676, 23.806], [5.374, 0.956, 20.141], [8.823, 7.394, 18.51], [3.809, 3.55, 17.928], [8.92, 6.183, 20.163], [8.872, 7.926, 23.808], [1.596, 9.142, 16.142], [5.37, 10.368, 23.752], [7.023, 9.812, 19.782], [0.122, 7.608, 21.991], [8.7, 5.374, 15.05], [1.507, 3.476, 16.603], [8.869, 10.368, 23.756], [3.615, 10.086, 19.744], [8.872, 1.24, 22.281], [3.621, 9.075, 23.379], [0.154, 10.15, 19.638], [1.87, 7.929, 23.81], [6.995, 0.531, 18.157], [8.893, 8.829, 19.955], [7.123, 10.325, 21.795], [3.62, 7.601, 21.994], [5.472, 6.097, 19.916], [5.555, 1.466, 16.426], [3.628, 6.178, 18.15], [0.044, 5.651, 15.788], [0.12, 2.36, 21.988], [1.934, 2.227, 18.169], [10.3, 5.915, 17.894], [7.122, 7.602, 21.992], [8.868, 5.118, 23.753], [4.742, 1.729, 14.684], [8.865, 0.854, 20.1], [10.175, 8.912, 17.854], [5.371, 2.676, 23.805], [3.617, 5.075, 21.799], [0.199, 4.996, 19.708], [5.28, 3.614, 19.974], [7.118, 5.076, 21.797], [3.62, 2.352, 21.992], [5.369, 5.117, 23.755], [3.619, 3.824, 23.383], [8.872, 2.676, 23.808], [1.868, 1.241, 22.277], [1.764, 3.663, 19.531], [5.371, 7.927, 23.806], [7.121, 3.824, 23.381], [1.87, 5.119, 23.762], [2.86, 9.653, 14.622], [3.779, 3.488, 14.924], [5.225, 8.924, 19.884], [7.847, 1.122, 14.309], [4.233, 1.609, 11.398], [5.96, 9.702, 16.466], [5.96, 5.626, 12.95], [3.542, 0.937, 18.198], [5.21, 5.7, 16.157], [5.598, 6.884, 17.735], [8.662, 2.01, 18.367], [2.194, 2.441, 12.352], [1.291, 4.775, 14.262], [4.808, 9.97, 14.92], [2.857, 1.091, 14.8], [7.169, 6.453, 14.324], [1.973, 8.979, 19.226], [1.713, 2.71, 14.402], [2.451, 7.806, 17.608], [2.212, 9.373, 12.847], [7.388, 5.92, 18.098], [2.011, 6.359, 16.213]]}, "structure_after_r2SCAN": {"cell_angstrom": [10.5, 10.5, 29.0], "elements": "Si O Si Si Si O O O O Si O O Si O O O O O Si O O Si O O Si Si O Si O Si O O O O Si O O Si O Si O O O Si Si O Si Si Si O Si O O O Si O O O O O O O O Si O O O O O Si O O O Hf Hf Hf Hf Hf Hf O Hf O Hf O O O O O Hf Hf O O O O Hf O O O Hf O O O O O Hf O O O O Hf Hf Hf Hf O O O O O O O O Hf O Hf O O O Hf O O O O Hf O O O O Hf O Hf O O Hf O Sc O O O Sc Zr O O O Zr Zr O O O O Zr O Sc Sc O O O", "tags": "1111011000111011111000110010011000100100011110010011110001100100001101111212212111112121222112222111121212112122121122111121122111221122222212221111111111111111111111", "positions_angstrom": [[8.711, 8.592, 11.93], [8.028, 10.012, 12.268], [10.603, 8.789, 16.248], [2.674, 7.884, 9.296], [8.864, 7.868, 6.349], [10.2, 2.382, 11.842], [1.998, 7.65, 10.753], [5.533, 2.681, 6.687], [7.373, 4.471, 6.047], [2.384, 2.802, 8.902], [9.655, 9.945, 15.668], [8.92, 4.01, 10.344], [4.906, 4.815, 11.96], [10.433, 10.126, 8.578], [5.361, 0.114, 10.574], [8.833, 1.335, 9.765], [8.257, 8.232, 10.443], [3.347, 1.867, 9.759], [7.398, 7.666, 9.206], [9.747, 3.645, 5.398], [7.304, 3.575, 8.491], [9.928, 2.061, 5.778], [8.232, 7.507, 13.04], [10.326, 8.725, 11.973], [4.35, 5.27, 8.807], [6.373, 3.944, 7.197], [3.491, 9.266, 9.283], [0.784, 9.171, 7.566], [3.167, 4.187, 8.688], [1.905, 5.394, 12.861], [1.142, 4.661, 11.656], [6.188, 0.344, 5.668], [8.029, 0.079, 7.513], [1.421, 7.861, 8.251], [1.098, 3.049, 11.393], [2.064, 2.247, 7.439], [4.922, 0.519, 8.021], [9.418, 1.009, 15.149], [10.311, 8.581, 6.428], [8.949, 4.845, 6.18], [3.718, 6.763, 8.886], [1.322, 6.886, 13.131], [10.101, 7.342, 15.75], [8.361, 4.702, 8.998], [7.381, 0.858, 12.816], [1.906, 10.106, 6.882], [2.13, 1.106, 6.306], [8.894, 2.481, 10.896], [5.07, 1.144, 6.52], [5.334, 5.141, 7.538], [5.014, 9.871, 9.207], [3.498, 5.43, 12.639], [7.683, 2.152, 11.912], [7.5, 6.029, 9.403], [7.746, 10.481, 5.908], [3.649, 1.097, 5.722], [9.071, 6.394, 5.674], [4.987, 5.132, 10.346], [4.941, 3.231, 12.143], [9.815, 1.931, 7.407], [0.899, 1.515, 5.307], [5.78, 0.906, 13.069], [9.45, 4.824, 7.736], [9.256, 0.728, 8.346], [8.181, 7.773, 7.834], [7.981, 8.925, 5.468], [9.149, 1.931, 16.442], [0.211, 1.491, 14.398], [8.751, 1.072, 5.19], [1.34, 8.189, 12.114], [6.028, 8.54, 9.045], [1.046, 2.944, 9.781], [4.55, 8.387, 17.31], [7.344, 8.636, 23.37], [5.549, 1.8, 18.46], [9.094, 6.052, 22.272], [5.592, 0.8, 22.269], [3.854, 4.541, 19.685], [5.592, 6.05, 22.273], [7.237, 2.882, 18.26], [7.328, 4.336, 19.668], [0.429, 0.832, 18.226], [3.562, 4.557, 16.324], [7.324, 8.15, 18.071], [2.091, 9.931, 23.74], [9.358, 3.293, 19.525], [0.347, 4.644, 21.792], [2.082, 5.739, 20.186], [0.343, 8.639, 23.371], [2.092, 6.05, 22.276], [0.34, 9.893, 21.787], [2.071, 0.489, 20.191], [6.739, 7.674, 15.659], [3.841, 9.888, 21.785], [0.343, 3.387, 23.373], [7.344, 1.913, 21.981], [2.09, 2.237, 23.797], [5.603, 0.571, 20.129], [9.033, 7.062, 18.492], [4.029, 3.26, 17.916], [9.13, 5.807, 20.149], [9.094, 7.488, 23.798], [1.724, 8.924, 16.086], [5.592, 9.929, 23.742], [7.254, 9.463, 19.742], [0.344, 7.169, 21.981], [8.864, 5.163, 14.966], [1.748, 3.154, 16.558], [9.091, 9.93, 23.746], [3.842, 9.719, 19.707], [9.094, 0.801, 22.271], [3.843, 8.636, 23.37], [0.388, 9.801, 19.627], [2.093, 7.49, 23.8], [7.22, 0.217, 18.128], [9.104, 8.443, 19.962], [7.345, 9.886, 21.786], [3.842, 7.163, 21.984], [5.668, 5.737, 19.93], [5.736, 1.206, 16.444], [3.799, 5.915, 18.169], [0.17, 5.445, 15.737], [0.342, 1.921, 21.978], [2.149, 1.907, 18.093], [10.486, 5.58, 17.866], [7.344, 7.163, 21.982], [9.09, 4.679, 23.743], [4.894, 1.508, 14.732], [9.081, 0.474, 20.086], [10.382, 8.628, 17.873], [5.593, 2.237, 23.795], [3.839, 4.636, 21.79], [0.405, 4.639, 19.682], [5.489, 3.263, 19.971], [7.34, 4.637, 21.787], [3.842, 1.914, 21.982], [5.591, 4.678, 23.745], [3.841, 3.385, 23.373], [9.094, 2.238, 23.799], [2.09, 0.802, 22.268], [1.953, 3.299, 19.481], [5.593, 7.488, 23.796], [7.343, 3.385, 23.371], [2.093, 4.68, 23.752], [2.997, 9.449, 14.569], [3.962, 3.279, 14.889], [5.459, 8.545, 19.828], [7.998, 0.999, 14.342], [4.259, 1.552, 11.371], [6.138, 9.422, 16.421], [6.069, 5.521, 12.902], [3.755, 0.625, 18.202], [5.38, 5.442, 16.204], [5.787, 6.614, 17.771], [8.89, 1.671, 18.35], [2.247, 2.36, 12.325], [1.394, 4.579, 14.228], [4.966, 9.731, 14.904], [3.008, 0.884, 14.802], [7.333, 6.272, 14.242], [2.196, 8.617, 19.2], [1.851, 2.489, 14.356], [2.653, 7.54, 17.526], [2.284, 9.288, 12.817], [7.566, 5.613, 18.107], [2.189, 6.092, 16.189]]}, "run_times": ["melt and quench of 2 cells with the learned potential PET-MAD, 64 runs (166 atoms): 2,042 to 5,586 s each on 4 vCPUs (AMD EPYC, Intel Xeon).", "r²SCAN relaxation, 128 runs (166 atoms): 121 to 901 s each on 16 vCPUs (AMD EPYC, Intel Xeon).", "HSE06 single point, 4 runs (166 atoms): 577 to 1,641 s each on 16 vCPUs (AMD EPYC, Intel Xeon)."]}